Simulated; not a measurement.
{"formula": "Na2BaTa2O7", "space_group": "I4/mmm", "property": "Bader charges", "method": {"name": "r²SCAN, with Bader's analysis of the density", "program": "our DFT code", "known_error": "In our tests on over 100 crystals, our DFT code's and VASP's mean charges of an element differed by 0.01 e in the median, and by about 0.3 e at most, in perchlorates, where our DFT code's match a calculation with all the electrons."}, "notes": ["Sites are numbered by element in the order of the structure's list, and are given only where an element's atoms differ by 0.05 e or more.", "A Bader charge is not an oxidation state: in a salt it's usually smaller, and in an alloy it also counts how the atoms share the space.", "Our own script averages the atoms' charges, and gives any maximum of the density on a bond between two like atoms of a non-metal or metalloid to those atoms.", "The values leave out spin–orbit coupling.", "The remaining notes are on the crystal's structure and ground state.", "The gap in r²SCAN is typically 20 to 30% too narrow, by our tests."], "values": {"mean_charges_e": {"Na": 0.9, "Ba": 1.58, "Ta": 2.98, "O": -1.33}, "charges_of_unlike_sites_e": {"O1": -1.41, "O2": -1.27, "O3": -1.34}, "mean_basin_volumes_Å3": {"Na": 9.3, "Ba": 20.3, "Ta": 9.1, "O": 15.2}}, "structure": {"cell": {"a": 3.986, "c": 20.611}, "sites": [["Na", "4e", 0, 0, 0.1957], ["Ba", "2a", 0, 0, 0], ["Ta", "4e", 0, 0, 0.3935], ["O", "2b", 0, 0, 0.5], ["O", "4e", 0, 0, 0.3047], ["O", "8g", 0, 0.5, 0.0984]], "relaxed_in": "r²SCAN", "starting_structure": "a calculated one, made by putting other elements into a structure from the Materials Project or the Crystallography Open Database and relaxing it with the learned potential PET-OMat"}, "ground_state": {"method": "r²SCAN", "program": "our DFT code", "energy_above_hull_meV_per_atom": 27, "magnetic_order": "none"}, "run_times": {"this_property": ["Our DFT code, r²SCAN single point with Bader charges (12 atoms, 256 k-points): 9 s on 4 vCPUs (AMD EPYC)."]}}